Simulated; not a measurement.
{"material": "amorphous Si₁₆Sb₁₂Te₄₉S₂₃", "nominal_atomic_percent": {"S": 23.0, "Sb": 12.0, "Si": 16.0, "Te": 49.0}, "how_its_cells_were_made": "A learned potential (a NEP) cooled 6 melts of about 100 atoms (starting temperature 1200 K) at 0.7 K/ps, under 0.3 GPa, and another, PET-MAD, annealed them. VASP, in r²SCAN+rVV10 without spin, then relaxed each glass's atoms and volume at 0 K. The melts were cooled under a load, which was chosen to bring six trial glasses near their measured densities. So fast a quench leaves more disorder than a real glass has, and the composition may really crystallise or unmix.", "cell": "Number 1 of 6. One cell's values scatter about the glass's.", "atoms_in_the_cell": {"S": 23, "Sb": 12, "Si": 16, "Te": 49}, "structure": {"method": "A learned potential's quench, last relaxed in r²SCAN+rVV10 by our DFT code.", "cubic_cell_side_angstrom": 14.953, "positions_angstrom": {"S": [[10.24, 7.31, 12.97], [0.23, 0.7, 11.69], [13.65, 6.66, 13.95], [9.13, 9.2, 5.31], [7.98, 5.33, 14.76], [10.88, 3.32, 8.6], [5.11, 5.63, 5.6], [14.14, 1.92, 8.8], [14.35, 11.94, 12.62], [8.0, 1.94, 7.23], [7.71, 1.84, 13.81], [12.12, 9.44, 0.38], [13.79, 13.06, 0.79], [7.65, 6.79, 3.35], [13.89, 13.38, 9.52], [10.3, 14.69, 0.03], [11.33, 0.49, 7.09], [6.7, 3.44, 3.5], [12.72, 5.52, 11.02], [11.03, 6.05, 1.23], [7.48, 4.14, 11.38], [10.01, 2.54, 1.68], [10.47, 3.91, 13.2]], "Sb": [[0.03, 14.43, 2.51], [12.2, 10.6, 2.79], [4.17, 11.5, 14.41], [1.41, 9.09, 12.56], [2.08, 3.89, 3.84], [6.73, 14.82, 7.64], [9.13, 9.47, 0.33], [0.95, 13.3, 11.25], [5.4, 3.06, 1.42], [6.11, 10.79, 3.11], [0.43, 5.38, 7.33], [14.91, 9.35, 6.44]], "Si": [[5.59, 7.71, 6.0], [12.43, 2.24, 7.6], [7.83, 7.48, 5.37], [6.0, 5.43, 3.66], [9.06, 9.58, 7.43], [5.47, 4.94, 11.56], [0.35, 12.21, 14.5], [13.6, 7.06, 9.79], [9.8, 1.49, 8.27], [12.63, 7.43, 0.72], [13.64, 0.37, 10.26], [11.55, 1.12, 1.1], [8.82, 1.15, 0.57], [8.35, 3.8, 13.3], [10.05, 5.68, 14.35], [12.29, 7.1, 12.36]], "Te": [[6.46, 12.52, 10.98], [4.76, 1.15, 12.32], [4.14, 12.59, 2.29], [3.27, 1.61, 2.66], [2.26, 13.82, 14.14], [3.79, 0.81, 9.67], [13.37, 3.39, 5.5], [5.51, 7.32, 12.4], [11.44, 12.22, 5.37], [10.8, 11.31, 7.95], [9.25, 0.05, 10.23], [6.98, 0.08, 1.92], [3.09, 7.02, 13.64], [4.69, 0.83, 5.92], [14.19, 12.75, 6.19], [1.15, 7.03, 9.67], [1.95, 13.04, 7.74], [2.63, 3.22, 9.31], [13.16, 2.06, 14.38], [14.24, 7.29, 2.67], [9.56, 11.46, 2.25], [1.89, 10.36, 8.37], [4.28, 5.69, 1.87], [12.81, 6.52, 7.48], [0.65, 1.74, 5.22], [0.61, 11.16, 4.38], [4.91, 4.76, 9.03], [1.61, 7.2, 5.54], [9.82, 11.27, 13.17], [1.23, 10.0, 0.36], [12.63, 9.11, 10.91], [5.4, 7.99, 8.51], [12.03, 8.12, 4.17], [11.56, 0.68, 11.66], [14.91, 4.15, 1.95], [6.44, 13.11, 13.62], [12.43, 0.22, 3.28], [9.63, 7.46, 8.75], [3.78, 3.64, 12.94], [8.43, 10.42, 11.02], [8.87, 5.68, 6.77], [8.75, 0.25, 4.06], [6.71, 10.45, 7.92], [4.19, 9.22, 4.53], [3.58, 13.34, 5.38], [0.72, 1.7, 0.68], [7.85, 13.16, 5.6], [6.21, 9.37, 0.64], [3.53, 10.61, 11.62]]}}, "density": {"method": "The volume that VASP's r²SCAN+rVV10 gave after the learned potential's quench.", "known_error": "It was about 4% under the measured density in 32 chalcogenide glasses and films.", "g_per_cm3": 4.42}, "thermal_conductivity": {"method": "Calculated by the harmonic theory of Allen and Feldman, in r²SCAN+rVV10 without spin, by our plane-wave PAW DFT code. That relaxed the cell's atoms again at its volume, to 0.003 eV/Å, and found its force constants by perturbation theory, at 300 eV and Γ. They were interpolated to 4×4×4 wavevectors, with the long-ranged forces of the Born charges. A mode's diffusivity sums its couplings to the others by the heat flux, and we gave that sum's delta function a Gaussian's standard deviation of 0.41 meV, which is four spacings of the lower half of the modes. The modes have Bose–Einstein statistics, and the structure is frozen at every temperature. Anharmonicity, the long free paths of sound waves, any electrons' heat and a film's interfaces are left out.", "known_error": "It usually reads low, and it failed its check on changes. For about 35 chalcogenide glasses and films at room temperature, it gave a median of about 0.75 of the measured value, and 0.6 to 1.15 for eight in ten. Most bulk selenides read about 0.7, as did Ge₂Sb₂Te₅, the best-measured film, while one laboratory's films and two Te-rich glasses mostly read high. It followed the changes among bulk Ge–Ga–Se glasses, but among like tellurides it did worse than assuming none. Other temperatures are unchecked, and many such glasses soften or crystallise below 600 K.", "at_300_k_w_per_m_k": 0.118, "along_x_y_and_z_at_300_k_w_per_m_k": [0.125, 0.102, 0.127], "by_temperature_w_per_m_k": {"100 K": 0.11, "150 K": 0.114, "200 K": 0.116, "250 K": 0.117, "300 K": 0.118, "400 K": 0.119, "500 K": 0.119, "600 K": 0.119}}, "dielectric_response": {"method": "Perturbation theory in r²SCAN+rVV10 by our DFT code, on one shifted k-point, with the ions' part from the harmonic modes at Γ. One soft mode can dominate that part in a cell.", "known_error": "These weren't checked against measurements, and defect levels in a quenched cell's gap can inflate them. In 99 chalcogenide cells the electronic constant was a median 6% above that of a method in VASP, and the static one 9%. In this cell, the program warned that the k-points may be too few for this response.", "electronic_dielectric_constant": 9.94, "static_dielectric_constant": 18.6, "mean_born_charges_e": {"S": -1.85, "Sb": 2.78, "Si": 2.48, "Te": -0.62}}, "run_times": ["r²SCAN+rVV10 relaxation, perturbation theory with a field and Allen–Feldman sums in our DFT code (100 atoms): 1,029 s on 16 vCPUs (AMD EPYC)."]}